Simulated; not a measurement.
{"formula": "Ag3Pd3Te8", "space_group": "R-3m", "property": "optical response and colour of a metal", "method": {"name": "r²SCAN+rVV10", "program": "dft", "known_error": "In our tests on 21 metals, its reflectance near 633 nm missed the measured one by 4 percentage points in the median, but by 19 to 28 in copper, TiN and AuAl₂, and in an earlier test by 38 in VN."}, "notes": ["The spectrum is that of independent particles, without local fields or spin–orbit coupling. The free electrons' damping isn't calculated, but taken as 0.1 eV. The transitions between bands are smeared by 0.1 eV, and their lifetimes, which would smooth peaks and dips, are left out.", "A reflectance is a flat surface's at normal incidence, and the colour is that of its mirror reflection in daylight. They and ε are means over polarisations. The film is free-standing and has that mean ε, and the sunlight is AM1.5G. The sphere is far smaller than the wavelength, and a value for a range is a mean over photon energy.", "r²SCAN+rVV10 puts the filled d bands of Ag too high, so any transitions from them begin too low, in a true metal by some tenths of an eV.", "The lowest plasmon is taken as the first energy at which ε₁ rises through zero with an ε₂ under 2, or under 5 if that zero is sharp. The strongest peak of energy loss can lie far higher. Over 8 eV ε₁ often grazes zero, so the plasmon can be many eV wide, and another zero could have counted. Its energy hasn't been tested against measurement."], "values": {"unscreened_plasma_energy_of_free_electrons_eV": 3.07, "polarisation_of_plasmon_and_onset": "none, as they are those of the mean ε", "lowest_plasmon_eV": 15.7, "interband_onset_eV": null, "reflectance_percent": {"450 nm": 50, "550 nm": 51, "633 nm": 51, "650 nm": 52}, "permittivity_at_633_nm": {"ε1": -2.7, "ε2": 13}, "interband_ε2": {"0.5 eV": 70, "0.75 eV": 38, "1 eV": 30, "1.25 eV": 23, "1.5 eV": 19, "2 eV": 13, "3 eV": 7.1, "5 eV": 6.0}, "plasmonic_quality_−ε1/ε2_at_633_nm": 0.21, "colour_CIELAB": {"L*": 77, "a*": -1, "b*": 0, "C*": 1}, "sunlight_absorbed_by_an_opaque_piece_percent": 42, "daylight_through_a_10_nm_film_percent": 34, "width_of_hyperbolic_range_eV": 0.0, "absorption_of_a_small_sphere_in_water_um2_per_um3": {"400 to 700 nm": 26, "700 to 1350 nm": 7.0}, "mean_interband_ε2_from_800_to_2500_nm": 32}, "structure": {"cell": {"a": 8.105, "c": 19.92}, "sites": [["Ag", "3a", 0, 0, 0], ["Ag", "6c", 0, 0, 0.3747], ["Pd", "9d", 0.5, 0, 0.5], ["Te", "6c", 0, 0, 0.2365], ["Te", "18h", 0.1529, 0.8471, 0.0917]], "relaxed_in": "r²SCAN+rVV10", "starting_structure": "a calculated one from the Alexandria database"}, "ground_state": {"method": "r²SCAN+rVV10", "program": "dft", "energy_above_hull_meV_per_atom": 111, "magnetic_order": "none"}, "notes_on_the_results": {"notes": ["The mean ε₁ first rises through zero at 3.72 eV, but with an ε₂ of 3.0 that is too damped to count as a plasmon. With such a loss a zero counts only if its width is under a fifth of its energy, and this one's width is 0.95 eV. The lowest zero that is sharp, or has little loss, is the plasmon at 15.70 eV. By axis, the lowest plasmons are: none under 8 eV (a zero at 3.83 eV is too damped) across c and 3.62 eV along c.", "Up to 8 eV, the mean ε₂ of the transitions between bands has a local peak of 7.6 at 5.6 eV. It is already over 1 at 0.3 eV, the lowest energy that is looked at, so no onset is given. A clear window, in which it stays under 1 just above the plasmon, is looked for only where the plasmon lies under 5 eV.", "At 633 nm, depending on the polarisation, it reflects 53% across c and 48% along c, a contrast of 5 points.", "Between 0.5 and 5 eV, a small sphere of it in water absorbs with its most prominent peak at 3.48 eV, where its cross-section for each volume is 84 μm² per μm³ and ε is −2.3 + 3.7i for the polarisation that absorbs most. The sphere's plasmon needs ε₁ near −3.5 and a small ε₂.", "From 5.88 eV to 6.40 eV, ε₁ is negative for one polarisation and positive for another, and that is the widest of several such stretches. But to count as hyperbolic it has to be larger in size than ε₂ in both, and no such range is 0.05 eV wide. Within that stretch it comes nearest at 5.98 eV, where ε is 0.45 + 6.8i across c and −0.52 + 7.4i along c."]}, "run_times": {"this_property": ["r²SCAN+rVV10 single point with independent-particle optics (14 atoms, 196 k-points, 241 bands, k·p interpolation between the k-points): 86 s on 16 vCPUs (Intel Xeon)."]}}